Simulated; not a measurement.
{"formula": "Sr2PdScO6", "space_group": "P2_1/c", "property": "orbital make-up of the electronic states", "method": {"name": "r²SCAN, with Löwdin's projections of the states", "program": "our DFT code", "known_error": "In our tests on 61 crystals, our DFT code and VASP agreed within 0.05 eV on a centre and 1 point on a share nine times in ten, but another choice of orbitals often changes a share by 10 to 60% of itself, and typically moves a centre by 0.1 eV, or by 0.3 for an early metal's d and 0.7 for a metal's p."}, "notes": ["Our DFT code projects the states on free atoms' orbitals, made orthogonal by Löwdin's method, and our own script averages over energy, so counts and shares are approximate.", "A shell's centre is the mean energy of the middle 80% of its filled states, over all its element's atoms, and its marks are the means around their 10% and 90% points. Its count includes its share of the bonds, so a formally empty shell has one too.", "What a shell has below the lowest energy that is counted, as in the 2s bands of N, O and F, is left out, so its count can be short.", "Energies are from the Fermi level, and states are counted down to −12 eV. A shell may have gaps between its marks, so its centre is a mean and needn't be a level. Weight in a distant band can pull a mark far out, and the centre too.", "Densities of states are of both spins, and are converged to about 5%, except beside narrow peaks and in dips. Those at the Fermi level are averaged over about 0.1 eV, so beside a steep edge they take in its tail.", "The rest of the states lies in shells that aren't named, such as most elements' outer s, or in no orbital, as between the atoms. Most metals' empty p shells aren't projected on, so their neighbours' counts and shares take in part of that weight.", "The empty d shell of Sr is projected on for the shares, and not for the counts.", "The d shells of Sr and Sc are wide enough to take in part of the neighbours' states, so their weight in the filled states and at the Fermi level can be too high.", "The remaining notes are on the crystal's structure and ground state.", "Without a U, r²SCAN can turn an insulating oxide or halide with moments into a metal.", "r²SCAN can give a metal moments that are too large, or that the real one lacks, and can choose the wrong order."], "values": {"filled_shells": {"Pd 4d": {"electrons_per_atom": 7.6, "centre_eV": -4.44, "lower_mark_eV": -5.7, "upper_mark_eV": -0.6}, "Sc 3d": {"electrons_per_atom": 1.3, "centre_eV": -2.64, "lower_mark_eV": -5.1, "upper_mark_eV": -1.2}, "O 2p": {"electrons_per_atom": 5.0, "centre_eV": -2.03, "lower_mark_eV": -4.9, "upper_mark_eV": -0.4}}, "states_at_the_fermi_level_per_eV_per_atom": 0.44, "mean_states_per_eV_per_atom_in_ranges_from_the_fermi_level": {"−1.5 to 0 eV": 1.02, "−0.3 to 0 eV": 0.8, "0 to 0.3 eV": 0.33, "0 to 1.5 eV": 0.066}, "shares_at_the_fermi_level_percent": {"O 2p": 69, "Pd 4d": 25, "Sr 4d": 3, "the rest": 2}, "states_at_the_fermi_level_per_eV_per_atom_of_its_element": {"Sr 4d": 0.065, "Pd 4d": 1.12, "Sc 3d": 0.018, "O 2p": 0.5}}, "structure": {"cell": {"a": 5.65, "b": 5.626, "c": 9.758, "beta": 125.28}, "sites": [["Sr", "4e", 0.2469, 0.0176, 0.7497], ["Pd", "2a", 0, 0, 0], ["Sc", "2d", 0.5, 0, 0.5], ["O", "4e", 0.1932, 0.2314, 0.4741], ["O", "4e", 0.2412, 0.7203, 0.4738], ["O", "4e", 0.294, 0.0049, 0.2439]], "relaxed_in": "r²SCAN", "starting_structure": "a calculated one from the Alexandria database"}, "ground_state": {"method": "r²SCAN", "program": "our DFT code", "energy_above_hull_meV_per_atom": 7, "magnetic_order": "ferromagnetic"}, "notes_on_the_results": {"notes": ["Within 1.5 eV of the Fermi level the density of states, per eV and atom and averaged over about 0.1 eV, is highest (1.25) at −0.55 eV. It stays above half of that from −2.33 to −0.12 eV, which reaches beyond those 1.5 eV. Within 1.5 eV of the Fermi level it is lowest (0.000) at +1.15 eV."]}, "run_times": {"this_property": ["Our DFT code, r²SCAN single point with density of states, 2 runs (20 atoms, 245 k-points, 1,296-point k-mesh for the density of states, spin-polarised): 2.2 to 2.3 min each on 16 vCPUs (AMD EPYC).", "Of these, the runs added for the analysis of the shells (methods run: r²SCAN) used 35 vCPU-minutes.", "Of these, the runs added for the analysis of the Fermi level (methods run: r²SCAN) used 36 vCPU-minutes.", "A calculation may also rest on runs that weren't added for it."]}}